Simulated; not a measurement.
{"film": "PtSi", "face": "PtSi(011)", "precursor": "Pt(acac)2", "co_reactants": ["SiH4", "H2"], "abbreviations": {"Hacac": "acetylacetone (enol), C5H8O2", "acac": "acetylacetonate, C5H7O2"}, "about": "A calculated cycle of thermal atomic layer deposition (ALD), in growth on one face of the film itself, so it says nothing of nucleation on another material. Its values are calculated, and use a measurement only where they say so. The precursor and the process may never have been tried, and volatility wasn't calculated. * marks an adsorbed species, (g) a gas and (s) a solid. Formulas show which atoms are joined, and no multiple bonds.", "caveat": "In rev-vdW-DF2's tests of this slab with Cl, CO and an adatom, a finer k-mesh than the energies' moved an energy of adsorption by up to 0.02 eV (1.4%), and more held layers by 0.11 eV (9.7%), where the percentages are of those energies' mean size.", "series": ["Thermal ALD on PtSi(011) with SiH4 and then H2, in which the metal's precursor changes", "Thermal ALD on PtSi(011) from Pt(acac)2, in which the co-reactant changes", "Thermal ALD from Pt(acac)2 and SiH4 and then H2, in which the film or its face changes"], "conditions": "Pt(acac)2 at 10 Pa for 2 s, then SiH4 at 100 Pa for 10 s, then H2 at 100 Pa for 10 s, each followed by 5 s in vacuum.", "method": {"slab": "The slab was cut from the crystal at rev-vdW-DF2's lattice (a = 5.657, b = 3.626, c = 5.967 Å), and is 8.2 Å thick, with its lowest 50% of atoms held and Si outermost. In rev-vdW-DF2 it had the lowest surface energy of 37 endings of 9 low-index faces that aren't polar, each in its smallest cell, at chemical potentials midway between those of the film's equilibria with its two neighbouring solids.", "dft": "Plane-wave PAW DFT in our DFT code. Each adsorbed fragment and each step was calculated alone on a slab about 11 to 14 Å wide. Learned potentials proposed poses and paths, and rev-vdW-DF2 gave the structures and the adsorbates' harmonic vibrations. r²SCAN+rVV10, optB88-vdW and RPBE are single points on those. optB88-vdW is close kin to rev-vdW-DF2, so their agreement shows little. RPBE has no dispersion, and can leave a molecule unbound on those structures, which acts as a false barrier to its landing, so its kinetics means little for bulky precursors.", "network": "The steps were listed by rule: the loss of each ligand, the scissions of small fragments, chosen transfers of H and of ligands, and the ways to volatile products. A step outside that list may be faster. A metal complex or silane that any of our cycles doses is taken only in the pose in which it lands, even where a step makes it on the face. Some have a form that is lower by 0.2 to about 2 eV, so such a step can be far too slow. A larger ligand breaks down only by the one or two routes that a rough search with the learned potential PET-MAD found easiest, and takes H in one order. That choice matters: for one Ru precursor, adding other cycles' carbon fragments cut the growth 7 to 600 times, and the precursor's own deposition thousands of times.", "rates": "Harmonic transition-state theory, on the adsorbates' own modes less a saddle's lowest, with those under 50 cm⁻¹ raised to that, and ideal gases with their full entropy. There's no tunnelling, and equivalent paths count once. Diffusion and a molecule's landing in its adsorbed state are assumed to have no barrier. An atom joins or leaves a solid, with no barrier, as a bare adatom. On a flat face a lone one usually lies well above the solid, so the last ligand may leave more easily at a real step or island. A metal atom can also do so with one of the face's O, as at a kink, and in a further run with one halogen. Either can give etching, which may or may not be real. Where DFT's layers of a compound film's own elements, or of Al or Zn, gather into islands, atoms also pass straight between those and the solids, which can speed etching as well as growth, though a step's values are a lone adatom's. Other atoms first have to leave theirs.", "simulation": "Our own mean-field rate equations, with 15 sites a nm² and nothing fitted to measurements, ran from the clean face for up to 100 cycles. Residues can go on building up for thousands, so even a growth that isn't marked as still changing may later fall, or stop. By-products never return, one with a metal, Si or B but no C or H leaves no faster than its vapour pressure in that functional allows (where it isn't also a reactant, and the calculated solids and 100 Pa of O2 can make it up; RPBE's is often many powers of ten above the others', and can give false etching), and the face keeps its structure. In a cycle, residues stay on top and block the face, and a solid that their chemical potentials favour is only noted. The precursor was also run by itself, on the steps that all its cycles on this face share, and once more with its metal's carbides, nitrides, oxides and phosphides free to grow and one atomic layer of the film within reach. Any carbon of its own can also become graphite, with no barrier, in a third such run, and in no other. In those three its own O, and its N except on a nitride, are crowded as its other fragments are. No other solid has a surface of its own, so the model can miss the growth of an oxide that ends a real window. The cycles ended sooner only where they repeated exactly, or were very slow to integrate. Any others are marked as still changing if their deposit varied by over 5% plus 0.005 atoms a nm² in the last 30, unless they swing. A swing's mean can depend on the time steps. The metal and each calculated compound of the film's two elements can grow, with no barrier to nucleation or to mixing, though a bare metal atom reaches a compound only through its pure solid, and one atomic layer of the earlier film can react in each cycle, or in the whole of a reactant's run by itself. Many windows rest on that depth. Pt2Si3 is left out, as it's unstable to PtSi and Si at 300 °C in all four functionals. Si or B that nothing takes up stays adsorbed, so its dose limits itself by assumption. Bare foreign adatoms that are under 1e-20 a site name no solid, unless the face also holds islands of them, or bare carbon chains.", "crowding": "A fragment's binding weakens as in DFT's layers of it, or of one with the same two or more atoms other than H, and steeply beyond the densest, which a small cell can make too sharp for a large ligand. Any other, and NH3, is raised by the layer's spreading pressure times its van der Waals footprint, and if it's volatile by at most its binding. Any attraction in DFT's layers is left out, unless single atoms gather into islands. A gas with a calculated vapour pressure counts as volatile above 1e-4 Pa, a sharp switch that can itself start or stop the growth. Only this cycle's own layers lend their curves, so another cycle on this face may crowd the same fragment differently. A molecule that may lie on top of the layer takes almost no room, so one that evaporates slowly can pile up past a layer. A metal complex's saddle is raised as its reactants are, and any other by the mean of its two sides. There are no hydrogen bonds between unlike species, so NH3 and H2O are hindered too much. In 5678 of our rev-vdW-DF2 calculations of a fragment or a saddle in a layer of another, made after this rule was chosen, the mean rise was 0.52 eV, and 0.80 eV by this rule, whose mean error was 0.50 eV (77% of the rises' mean size). 40% of those layers were of O, CO, Cl or F, and 75% on pure metals. A full layer can jam, since a step's products need their whole size in it, which can give a false lack of growth. Growth can be very sensitive to those sizes: making one residue 7% smaller cut one cycle's a hundredfold, and giving fragments that differ only in H their own sizes, in place of one, moved some onsets by over 200 K, in several functionals alike. The model also assumes that H crowds only H, that bare metal atoms crowd only each other, that a co-reactant's own O, N, halogen, Si, B, Al or Zn species crowd only each other (but for O beside a halide or oxide precursor), and that all the rest crowd each other. In DFT's layers those groups do crowd each other. The assumption stands in for a real layer's defects and for reactions on top of it, so the groups' amounts can add up to more than a real face holds. One further run has a single group. Where a layer was calculated in two cells, and its lone fragment binds more strongly in the wider one than in the narrower, that gain is left out, as is any smaller repulsion."}, "checks_against_measurements": ["This model missed our pass mark against published processes (70% of each outcome right, and temperatures within 50 K, better than guessing their median and 75% in order). So did an earlier version, whose cases guided its changes. It ran at its own doses, on flat faces, and is fitted to no case, but wasn't built blind to any. Growth counted, self-limited or not, at any temperature that the paper tried, unless one foreign solid stayed favoured. The figures are rev-vdW-DF2's. Its new cases are too few for a pass. Of 6 processes that grew the metal, it grew it in 3, but all of those are just old cases with one more dose. In 6 that grew an oxide or a nitride, it grew no metal, but nothing else either. For 7 precursors, its temperatures of decomposition were a mean 219 K from the published ones (42% of the absolute temperature; +162 K with its sign), or 120 K (23%; +40 K) if their carbon can become graphite, against 85 K for guessing their median. Many of the published ones are only upper bounds, and one is disputed. On the old cases, which are no test of the changes, it grew the metal in 19 of the 24 that did (RPBE in 4, and rev-vdW-DF2 in 2 if every adsorbate crowds every other), and wrongly in 3 of the 11 that didn't. It was off by 78 K (16%; +58 K) in 18 lowest reported temperatures of growth, against 47 K for guessing, and by 267 K (50%; +255 K) in 8 of decomposition, or 126 K (24%; +37 K) with graphite, against 86 K. Temperatures outside 50 to 650 °C count as those ends, and without graphite 9 of the 15 precursors didn't decompose below 650 °C. Most of the processes that grew the metal burn the ligands of Ru, Rh or Ir, and none confirms the model's growth from a chloride, or of a silicide or an aluminide.", "Against the tabulated enthalpies of 26 whole reactions of 12 precursors (halides, carbonyls and RuO₄), for each molecule of precursor, the mean absolute error was 1.57 eV (47% of the mean size) in rev-vdW-DF2, 1.59 (47%) in r²SCAN+rVV10, 1.94 (57%) in optB88-vdW and 1.76 (52%) in RPBE. Every one was too far uphill in every method, so the methods' spread doesn't show this error. VASP repeated three of them in all but RPBE, and was a further 0.05 to 0.36 eV uphill (2% to 13% of the error). In rev-vdW-DF2, 93 differences between them of over 0.3 eV (5.1 on average) were 15% off, and 95% had the right sign. So rev-vdW-DF2 missed our pass mark (0.5 eV and 15%). For 3 that burn two precursors' ligands, the mean absolute error was 5.53 eV (8.9% of the mean size) in rev-vdW-DF2, 4.46 (7.1%) in r²SCAN+rVV10, 5.67 (9.1%) in optB88-vdW and 4.88 (7.8%) in RPBE. So rev-vdW-DF2 missed our pass mark (the same).", "Against 15 barriers of small molecules on Ru, Rh, Ir and NiAl, derived from measurements (three are those of functionals that match molecular beams, one of them RPBE), the mean absolute error was 0.41 eV (46% of the mean size) in rev-vdW-DF2, 0.50 (55%) in r²SCAN+rVV10, 0.35 (39%) in optB88-vdW and 0.16 (18%) in RPBE. On average rev-vdW-DF2 put the 7 from the gas 0.56 eV (77%) too low, the 5 splittings on the surface 0.29 eV (31%) too low and the 3 recombinations 0.28 eV (22%) too high. In rev-vdW-DF2, 29 differences between them of over 0.2 eV (0.87 on average) were 58% off, and 86% had the right sign. So rev-vdW-DF2 missed our pass mark (0.2 eV and 25%, with differences under 50% off and 85% right in sign). RPBE met it. Trends between faces are barely tested. No measured case had a halogen, a precursor or a large ligand, or was on Mo or a silicide.", "Against 9 binding energies of H, O and small molecules on Ru, Rh and Ir, derived from measurements, the mean absolute error was 0.33 eV (29% of the mean size) in rev-vdW-DF2, 0.49 (43%) in r²SCAN+rVV10, 0.33 (29%) in optB88-vdW and 0.29 (25%) in RPBE. In rev-vdW-DF2, all of them were too strong. RPBE's error is mostly that of NH₃ and two alkanes, which it binds too weakly or not at all. In rev-vdW-DF2, 7 differences between them of over 0.2 eV (0.61 on average) were 25% off, and 100% had the right sign. So rev-vdW-DF2 missed our pass mark (0.2 eV and 25%, with differences under 50% off and 85% right in sign). Trends between faces are barely tested. No measured case had a halogen, a precursor or a large ligand, or was on Mo or a compound."], "this_network": {"fragments": 64, "steps": {"with a saddle": 87, "with no saddle on their lowest proposed path": 2, "with an estimated top": 1, "dropped, since a fragment of theirs falls apart by itself": 1}, "layers": 15}, "how_steps_are_given": "Each functional's list is the reaction energy and the barrier (electronic, in eV), and log10 of the rate constant per second at 200, 300 and 400 °C. All are for the bare face, and count from reactants that lie apart, so crowding changes them. A rate is the constant times each reactant's coverage, and a landing's is for one site at its dose's pressure. The bonds and the prefactor are rev-vdW-DF2's, and the prefactor goes with the electronic barrier at 300 °C. The lists of fastest steps rank only scissions, chosen transfers and desorption, and not additions or most other reverse steps, which may be faster.", "cycle": {"simulation": "rev-vdW-DF2's at 350 °C", "outcome": "self-limited growth, with solid SiO2 favoured", "its last cycle's balance for each Pt atom, to two figures, without traces but with side reactions, which an endless supply of gas can make huge": "Pt(acac)2(g) + SiH4(g) → PtSi(s) + 1.7 CH3C(O)CHCCH2(g) + 0.24 CH2CCHCCH(g) + 0.96 H2(g) + 2.3 H2O(g)", "route": "One closed route along that cycle's net flows, for one unit of PtSi. Others run beside it, so its net reaction needn't be the balance. On balance this route takes up no H2.", "net": {"reaction": "Pt(acac)2(g) + SiH4(g) → PtSi(s) + 2 CH3C(O)CHCCH2(g) + H2(g) + 2 H2O(g)", "electronic energy, and free energy at 200, 300 and 400 °C with each gas at 1 bar, in eV": {"rev-vdW-DF2": [0.79, -1.84, -2.35, -2.87], "r²SCAN+rVV10": [0.94, -1.69, -2.2, -2.72], "optB88-vdW": [1.03, -1.6, -2.11, -2.63], "RPBE": [0.46, -2.16, -2.68, -3.19]}, "agreement": "The functionals agree on the sign at 300 °C, where they differ by up to 0.57 eV, or 24% of its mean size.", "by_other_methods": {"about": "Enthalpy at 298 K, partly from measurement. The gases and the solid's free atoms are in each method, in Gaussians, with rev-vdW-DF2's vibrations. The atoms condense by their elements' measured enthalpies of sublimation (CRC Handbook, 2000), and a compound forms from its elements in rev-vdW-DF2. It has no spin–orbit coupling, whose lowering of a heavy atom would put deposition further downhill. No rate or simulation uses it. Against the tabulated enthalpies of 12 reductions of gaseous halides and oxides by H₂, the mean absolute error was 0.46 eV (20% of the mean size) in ωB97M-V, 0.55 (23%) in ωB97M(2) and 0.35 (15%) in CCSD(T). So ωB97M-V missed our pass mark (0.5 eV and 15%). On the 26 reactions by which the slabs' methods were checked, the mean absolute error was 0.72 eV (21% of the mean size) in ωB97M-V, 0.85 (25%) in ωB97M(2) and 0.32 (9.4%) in CCSD(T). On the 3 that burn ligands, the mean absolute error was 1.68 eV (2.7% of the mean size) in ωB97M-V, 1.68 (2.7%) in ωB97M(2) and 0.32 (2.1%) in CCSD(T) (on the 1 that gave a value). No scored case had Rh or Ir.", "enthalpy_at_25_°C_eV": {"CCSD(T)": 0.07, "ωB97M-V": 0.04, "ωB97M(2)": 0.53}}}, "doses": [{"dose": "Pt(acac)2", "sum": "Pt(acac)2(g) + Si* → PtSi(s) + 2 CH3C(O)CHCCH2(g) + H2(g) + 2 O*", "steps": [{"step": "Pt(acac)2(g) → Pt(acac)2*", "rev-vdW-DF2": [-2.11, 0.0, 3.6, 3.6, 3.5], "r²SCAN+rVV10": [-2.62, 0.0, 3.6, 3.6, 3.5], "optB88-vdW": [-2.31, 0.0, 3.6, 3.6, 3.5], "RPBE": [-0.41, 0.0, 2.7, 2.1, 1.7]}, {"step": "Pt(acac)2* → Pt(acac)* + acac*", "note": "Its top is the highest of several saddles.", "rev-vdW-DF2": [-3.31, 0.2, 9.6, 9.9, 10.1], "r²SCAN+rVV10": [-3.7, 0.18, 9.8, 10.1, 10.3], "optB88-vdW": [-3.17, 0.3, 8.6, 9.1, 9.4], "RPBE": [-2.72, 0.82, 3.0, 4.5, 5.5], "bonds_at_the_saddle": "Pt–O 2.01 Å", "log10_prefactor": 11.7}, {"step": "Pt(acac)* → Pt* + acac*", "rev-vdW-DF2": [0.43, 0.53, 7.5, 8.5, 9.2], "r²SCAN+rVV10": [0.45, 0.6, 6.8, 7.9, 8.7], "optB88-vdW": [0.39, 0.48, 8.0, 8.9, 9.6], "RPBE": [0.25, 0.52, 7.6, 8.6, 9.3], "bonds_at_the_saddle": "Pt–C 2.99 Å", "log10_prefactor": 13.2}, {"step": "acac* → CH3C(O)CHC(CH2)O* + H*", "times": "2", "rev-vdW-DF2": [-0.62, 0.39, 8.8, 9.3, 9.7], "r²SCAN+rVV10": [-0.81, 0.37, 9.1, 9.5, 9.9], "optB88-vdW": [-0.57, 0.42, 8.5, 9.1, 9.5], "RPBE": [-0.26, 0.7, 5.5, 6.6, 7.4], "bonds_at_the_saddle": "C–H 1.44 Å", "log10_prefactor": 12.8}, {"step": "CH3C(O)CHC(CH2)O* → CH3C(O)CHCCH2* + O*", "times": "2", "rev-vdW-DF2": [0.16, 1.34, -0.2, 2.3, 4.0], "r²SCAN+rVV10": [0.13, 1.38, -0.6, 2.0, 3.7], "optB88-vdW": [0.03, 1.33, 0.0, 2.5, 4.2], "RPBE": [-0.22, 1.09, 2.5, 4.5, 5.9], "bonds_at_the_saddle": "C–O 2.31 Å", "log10_prefactor": 14.1}, {"step": "CH3C(O)CHCCH2* → CH3C(O)CHCCH2(g)", "times": "2", "rev-vdW-DF2": [3.31, 3.31, -14.2, -8.3, -4.1], "r²SCAN+rVV10": [3.77, 3.77, -19.2, -12.4, -7.6], "optB88-vdW": [3.33, 3.33, -14.5, -8.5, -4.3], "RPBE": [2.27, 2.27, -3.2, 0.8, 3.6], "log10_prefactor": 20.8}, {"step": "2 H* → H2*", "rev-vdW-DF2": [1.66, -3.5, -0.6, 1.4], "r²SCAN+rVV10": [1.59, 1.9, -6.1, -2.7, -0.3], "optB88-vdW": [1.2, 1.7, -4.0, -1.0, 1.1], "RPBE": [1.2, 1.7, -3.9, -0.9, 1.2], "bonds_at_the_saddle": "H–H 0.98 Å", "log10_prefactor": 14.0}, {"step": "H2* → H2(g)", "rev-vdW-DF2": [0.05, 0.05, 11.8, 11.7, 11.6], "r²SCAN+rVV10": [0.05, 0.05, 11.8, 11.8, 11.7], "optB88-vdW": [0.07, 0.07, 11.6, 11.5, 11.5], "RPBE": [-0.01, 0.0, 12.4, 12.3, 12.1], "log10_prefactor": 12.2}, {"step": "Pt* → Pt(s)", "reaction_energy_eV": {"rev-vdW-DF2": -0.51, "r²SCAN+rVV10": -0.51, "optB88-vdW": -0.49, "RPBE": -0.42}}, {"step": "Pt(s) + Si* → PtSi(s)", "reaction_energy_eV": {"rev-vdW-DF2": -1.54, "r²SCAN+rVV10": -1.6, "optB88-vdW": -1.52, "RPBE": -1.53}}]}, {"dose": "SiH4", "sum": "SiH4(g) → 2 H2(g) + Si*", "steps": [{"step": "SiH4(g) → SiH4*", "rev-vdW-DF2": [-0.22, 0.0, 5.2, 5.1, 5.1], "r²SCAN+rVV10": [-0.24, 0.0, 5.2, 5.1, 5.1], "optB88-vdW": [-0.28, 0.0, 5.2, 5.1, 5.1], "RPBE": [0.13, 0.13, 2.7, 3.2, 3.6]}, {"step": "SiH4* → SiH3* + H*", "rev-vdW-DF2": [-1.32, 0.4, 7.7, 8.3, 8.8], "r²SCAN+rVV10": [-1.63, 0.3, 8.7, 9.2, 9.5], "optB88-vdW": [-1.26, 0.49, 6.7, 7.6, 8.1], "RPBE": [-1.31, 0.53, 6.3, 7.2, 7.8], "bonds_at_the_saddle": "Si–H 1.69 Å", "log10_prefactor": 11.8}, {"step": "SiH3* → SiH2* + H*", "rev-vdW-DF2": [-0.28, 0.72, 4.3, 5.6, 6.5], "r²SCAN+rVV10": [-0.41, 0.74, 4.1, 5.4, 6.3], "optB88-vdW": [-0.21, 0.81, 3.4, 4.8, 5.8], "RPBE": [-0.11, 0.95, 1.8, 3.5, 4.7], "bonds_at_the_saddle": "Si–H 1.77 Å", "log10_prefactor": 11.9}, {"step": "SiH2* → SiH* + H*", "rev-vdW-DF2": [-0.39, 0.61, 7.3, 8.3, 9.0], "r²SCAN+rVV10": [-0.42, 0.65, 6.9, 8.0, 8.7], "optB88-vdW": [-0.35, 0.68, 6.6, 7.7, 8.5], "RPBE": [-0.4, 0.62, 7.3, 8.3, 9.0], "bonds_at_the_saddle": "Si–H 1.89 Å", "log10_prefactor": 13.7}, {"step": "SiH* → Si* + H*", "rev-vdW-DF2": [-0.32, 0.44, 9.1, 9.8, 10.3], "r²SCAN+rVV10": [-0.53, 0.49, 8.6, 9.4, 9.9], "optB88-vdW": [-0.29, 0.46, 8.8, 9.6, 10.1], "RPBE": [-0.44, 0.46, 8.8, 9.6, 10.1], "bonds_at_the_saddle": "Si–H 1.93 Å", "log10_prefactor": 13.6}, {"step": "2 H* → H2*", "times": "2", "values": "as above"}, {"step": "H2* → H2(g)", "times": "2", "values": "as above"}]}, {"dose": "H2", "sum": "2 H2(g) + 2 O* → 2 H2O(g)", "steps": [{"step": "H2(g) → H2*", "times": "2", "rev-vdW-DF2": [-0.05, 0.0, 5.8, 5.7, 5.7], "r²SCAN+rVV10": [-0.05, 0.0, 5.8, 5.7, 5.7], "optB88-vdW": [-0.07, 0.0, 5.8, 5.7, 5.7], "RPBE": [0.01, 0.01, 5.8, 5.7, 5.7]}, {"step": "H2* → 2 H*", "times": "2", "rev-vdW-DF2": [0.43, 6.1, 6.7, 7.1], "r²SCAN+rVV10": [-1.59, 0.31, 7.4, 7.8, 8.0], "optB88-vdW": [-1.2, 0.5, 5.3, 6.1, 6.6], "RPBE": [-1.2, 0.5, 5.4, 6.1, 6.6], "bonds_at_the_saddle": "H–H 0.98 Å", "log10_prefactor": 10.5}, {"step": "H* + O* → OH*", "times": "2", "rev-vdW-DF2": [-0.42, 1.13, 1.7, 3.7, 5.2], "r²SCAN+rVV10": [-0.37, 1.33, -0.3, 2.0, 3.7], "optB88-vdW": [-0.32, 1.24, 0.6, 2.8, 4.4], "RPBE": [-0.47, 1.14, 1.7, 3.7, 5.1], "bonds_at_the_saddle": "O–H 1.67 Å", "log10_prefactor": 13.7}, {"step": "OH* + H* → H2O*", "times": "2", "rev-vdW-DF2": [1.58, 1.87, -7.1, -3.7, -1.3], "r²SCAN+rVV10": [1.81, 2.12, -9.7, -5.8, -3.1], "optB88-vdW": [1.65, 1.97, -8.1, -4.5, -2.0], "RPBE": [1.65, 2.0, -8.4, -4.8, -2.2], "bonds_at_the_saddle": "O–H 1.25 Å", "log10_prefactor": 12.8}, {"step": "H2O* → H2O(g)", "times": "2", "rev-vdW-DF2": [0.53, 0.53, 10.4, 11.2, 11.7], "r²SCAN+rVV10": [0.71, 0.71, 8.5, 9.7, 10.4], "optB88-vdW": [0.5, 0.5, 10.7, 11.5, 12.0], "RPBE": [0.16, 0.16, 13.0, 13.1, 13.1], "log10_prefactor": 15.9}]}]}, "competing_reactions": {"fastest_steps_of_each_reactant_and_ligand": {"Pt(acac)2*": [{"step": "Pt(acac)2* → Pt(acac)* + acac*", "values": "as above"}, {"step": "Pt(acac)2* → Pt(CH3C(O)CHC(CH2)O)(acac)* + H*", "rev-vdW-DF2": [-2.68, 0.94, 2.6, 4.0, 5.0], "r²SCAN+rVV10": [-3.15, 0.92, 2.8, 4.2, 5.2], "optB88-vdW": [-2.63, 1.07, 1.3, 2.9, 4.1], "RPBE": [-2.43, 1.63, -4.7, -2.0, -0.1], "bonds_at_the_saddle": "C–H 1.59 Å", "log10_prefactor": 12.3}, {"step": "Pt(acac)2* + H* → Pt(acac)* + Hacac*", "note": "Its top is the highest of several saddles.", "rev-vdW-DF2": [-2.72, -1.0, 1.2, 2.7], "r²SCAN+rVV10": [-2.95, 1.38, -2.6, -0.2, 1.6], "optB88-vdW": [-2.54, 1.33, -2.1, 0.3, 1.9], "RPBE": [-2.01, 1.97, -8.9, -5.3, -2.8], "bonds_at_the_saddle": "Pt–O 2.03 Å, O–H 2.60 Å", "log10_prefactor": 12.0}, {"step": "Pt(acac)2* → Pt(acac)2(g)", "rev-vdW-DF2": [2.11, 2.11, -4.2, -0.4, 2.3], "r²SCAN+rVV10": [2.62, 2.62, -9.6, -4.8, -1.5], "optB88-vdW": [2.31, 2.31, -6.3, -2.1, 0.8], "RPBE": [0.41, 0.41, 13.0, 13.1, 13.1], "log10_prefactor": 18.2}], "SiH4*": [{"step": "SiH4* → SiH4(g)", "rev-vdW-DF2": [0.22, 0.22, 11.7, 12.0, 12.1], "r²SCAN+rVV10": [0.24, 0.24, 11.6, 11.8, 11.9], "optB88-vdW": [0.28, 0.28, 11.1, 11.4, 11.6], "RPBE": [-0.13, 0.0, 13.0, 13.1, 13.1], "log10_prefactor": 13.9}, {"step": "SiH4* → SiH3* + H*", "values": "as above"}], "H2*": [{"step": "H2* → H2(g)", "values": "as above"}, {"step": "H2* → 2 H*", "values": "as above"}], "acac*": [{"step": "acac* → CH3C(O)CHC(CH2)O* + H*", "values": "as above"}]}, "the_precursor_alone": {"about": "One dose and purge of the precursor on the clean face at 400 °C, in rev-vdW-DF2's simulation.", "gases_given_off_less_taken_up_per_nm2": {"H2(g)": 3.3, "Pt(acac)2(g)": -1.7, "CH3C(O)CHCCH2(g)": 1.4, "CH2CCHCCH(g)": 0.72, "CH2CHCHCCH2(g)": 0.052, "H2O(g)": 0.0069}, "left_on_each_nm2": {"O*": 3.7, "CH2C(O)CHC(CH2)O*": 0.83, "CHCCHCCH*": 0.4, "H*": 0.21, "OH*": 0.21, "CH2CCHCCH*": 0.079}, "one_of_its_routes": "5 PtSi(s) + Pt(acac)2(g) → Pt6Si5(s) + 2 CH3C(O)CHCCH2(g) + H2(g) + 2 O*", "steps": [{"step": "Pt(acac)2(g) → Pt(acac)2*", "values": "as above"}, {"step": "Pt(acac)2* → Pt(acac)* + acac*", "values": "as above"}, {"step": "Pt(acac)* → Pt* + acac*", "values": "as above"}, {"step": "acac* → CH3C(O)CHC(CH2)O* + H*", "times": "2", "values": "as above"}, {"step": "CH3C(O)CHC(CH2)O* → CH3C(O)CHCCH2* + O*", "times": "2", "values": "as above"}, {"step": "CH3C(O)CHCCH2* → CH3C(O)CHCCH2(g)", "times": "2", "values": "as above"}, {"step": "2 H* → H2*", "values": "as above"}, {"step": "H2* → H2(g)", "values": "as above"}, {"step": "Pt* → Pt(s)", "values": "as above"}, {"step": "6 PtSi(s) → Pt6Si5(s) + Si*", "reaction_energy_eV": {"rev-vdW-DF2": 0.8, "r²SCAN+rVV10": 0.7, "optB88-vdW": 0.73, "RPBE": 0.7}}, {"step": "Pt(s) + Si* → PtSi(s)", "values": "as above"}]}, "by_thermodynamics": {"about": "Each reactant's most favourable overall reaction by itself or with the film, whatever its rate, among the calculated solids and this network's gases, by rev-vdW-DF2's free energy at 300 °C.", "Pt(acac)2": {"reaction": "5 PtSi(s) + Pt(acac)2(g) → 3 Pt2Si(s) + 2 SiO2(s) + 13/2 C(s) + 7/2 CH4(g)", "electronic energy, and free energy at 200, 300 and 400 °C with each gas at 1 bar, in eV": {"rev-vdW-DF2": [-13.15, -14.18, -14.36, -14.52], "r²SCAN+rVV10": [-14.5, -15.54, -15.71, -15.87], "optB88-vdW": [-13.81, -14.85, -15.02, -15.18], "RPBE": [-11.57, -12.6, -12.78, -12.94]}, "agreement": "The functionals agree on the sign at 300 °C, where they differ by up to 2.93 eV, or 20% of its mean size."}, "SiH4": {"reaction": "SiH4(g) → Si(s) + 2 H2(g)", "electronic energy, and free energy at 200, 300 and 400 °C with each gas at 1 bar, in eV": {"rev-vdW-DF2": [-0.24, -0.74, -0.84, -0.94], "r²SCAN+rVV10": [-0.18, -0.69, -0.78, -0.88], "optB88-vdW": [-0.2, -0.7, -0.8, -0.9], "RPBE": [0.0, -0.51, -0.6, -0.7]}, "agreement": "The functionals agree on the sign at 300 °C, where they differ by up to 0.24 eV, or 32% of its mean size."}, "H2": "none"}, "decomposition_in_the_gas": {"method": "Single points in Gaussian bases in our DFT code, on PBE0-D3(BJ) structures, for the single steps that a search with the learned potential OrbMol-v2 found likeliest. Saddles have transition-state theory's rates, and bonds that break without one a ceiling, from rejoining at every collision. The rates are for 10 Pa of the vapour in 100 Pa of N2, and are forward ones alone, so less is lost where the products rejoin. Surfaces, chains and routes of several steps aren't counted, and can be far faster. Against 5 measured rates of silanes' and aluminium alkyls' eliminations at high pressure, the rates were off by a mean factor of 18.1 in ωB97M-V, 19.8 in PBE0-D3(BJ) and 86.0 in r²SCAN-D4. As free-energy barriers, in ωB97M-V, 8 differences between them of over 0.2 eV (0.68 on average) were 29% off, and 100% had the right sign. So ωB97M-V missed our pass mark (tenfold, with differences under 50% off and 85% right in sign). No transition metal's rate was checked, nor the slowing at low pressure. These rates aren't in the simulation.", "Pt(acac)2": {"fastest_at_400_°C": "Pt(acac)2 → Pt(acac)(CH3) + CH3C(O)CHCO", "log10 of a ceiling on the calculated channels' forward rate per second at 200, 300 and 400 °C": {"ωB97M-V": [-11.1, -5.2, -1.1], "PBE0-D3(BJ)": [-12.0, -6.0, -1.7], "r²SCAN-D4": [-11.6, -5.7, -1.6], "ωB97M(2)": [-12.4, -6.3, -2.0], "CCSD(T)": [-11.7, -5.7, -1.5]}}, "SiH4": {"fastest_at_400_°C": "SiH4 → SiH2 + H2", "doubts": ["This molecule is one of the check's. At 837 °C and high pressure, ωB97M-V's rate for single molecules is 7.4 times too slow."], "log10 of the calculated channels' forward rate per second at 200, 300 and 400 °C": {"ωB97M-V": [-13.9, -9.4, -6.3], "PBE0-D3(BJ)": [-14.8, -10.2, -6.9], "r²SCAN-D4": [-15.2, -10.5, -7.2], "ωB97M(2)": [-14.9, -10.2, -7.0], "CCSD(T)": [-14.4, -9.8, -6.7]}}, "H2": {"fastest_at_400_°C": "H2 → 2 H", "log10 of a ceiling on the calculated channels' forward rate per second at 200, 300 and 400 °C": {"ωB97M-V": [-39.8, -31.6, -25.8], "PBE0-D3(BJ)": [-38.0, -30.1, -24.5], "r²SCAN-D4": [-39.4, -31.3, -25.6], "ωB97M(2)": [-39.8, -31.6, -25.8], "CCSD(T)": [-40.2, -31.9, -26.1]}}}}, "simulated_growth": {"about": "Simulated every 25 °C. Growth is the metal's atoms a nm² in the last cycle, and counts from 0.15. It's unlimited, as in chemical vapour deposition, if it's over 30 or if a dose of the precursor by itself still deposits over a quarter as much after 200 to 1,900 s of it, on the shared steps, which lack any traps or routes that this cycle's add. That deposit may then still be changing, by tenfold or more. What one reactant deposits otherwise is named at about that share, and etching is a net loss of the metal. Such rates assume an endless supply of gas. Self-limited growth needn't be saturated, since the cycle may clear the residues that stop a reactant by itself. A window is where growth is self-limited, the metal's share of the deposit is within 9 at.% of the film's, the precursor doesn't go on depositing with its residues, and no foreign solid is named. One is named only if it's favoured at the end of every dose (in unlimited growth, of the precursor's), among the elements and the incomplete set of compounds, nearly all binary, that were calculated. The face also has to hold over one atom a nm² of each of its foreign elements, even if only in whole ligands, so a solid may be favoured within a window too. Of several, the one that gains most for each of its atoms is named, though another may be more stable. All four functionals put every checked deposition from a halide, a carbonyl or RuO4 too far uphill, by about half of its enthalpy's mean size, so a lack of growth, or etching, may be false even where they agree.", "doubt": "The precursor's carbon has no sink in the model's main runs, so any that stays shuts the face, and limits the growth by assumption. A lack of deposition by the precursor alone, or a window's upper end, is therefore no sign that it's stable. In the other limit, if its carbon can also become graphite with no barrier, which may be too easy, the precursor alone still stops up to 650 °C in rev-vdW-DF2. Other residues, or fragments that don't reach bare C, can still shut the face, so that is no sign of stability either. Near or below the simulated amounts of O* and Si*, DFT's layers rebuild the face or react, so their saturation is unsure, and a real face may go on reacting.", "rev-vdW-DF2": {"outcomes": {"50 to 275 °C": "no growth of PtSi, with solid SiO2 favoured", "300 to 450 °C": "self-limited growth, with solid SiO2 favoured", "475 to 650 °C": "self-limited growth"}, "°C": [100, 150, 200, 250, 300, 350, 400], "Pt in a cycle": [0, 0, 0, 0.031, 0.17, 0.45, 0.69], "Si in a cycle": [0, 0, 0, 0.031, 0.17, 0.45, 0.69], "Pt from the precursor alone, with no sink for its carbon": [0, 0, 0, 0, 0, 0, 0], "Pt from the precursor alone, if its residues can form solids, and its carbon graphite, with no barrier": [0, 0, 0, 0, 0, 0, 0], "still_changing_in_the_last_cycle": "225 °C", "C left in broken ligands by its first dose": [14, 14, 13, 13, 13, 11, 6.7], "at_275_°C_where_the_cycles_give_no_growth": {"left_on_each_nm2": {"Si*": 16, "H*": 4.5, "O*": 3.9, "OH*": 1.8}}}, "r²SCAN+rVV10": {"outcomes": {"50 to 325 °C": "no growth of PtSi, with solid SiO2 favoured", "350 to 525 °C": "self-limited growth, with solid SiO2 favoured", "550 to 650 °C": "self-limited growth"}, "°C": [100, 150, 200, 250, 300, 350, 400], "Pt in a cycle": [0, 0, 0, 0.0092, 0.019, 0.19, 0.61], "Si in a cycle": [0, 0, 0, 0.0093, 0.019, 0.19, 0.61], "Pt from the precursor alone, with no sink for its carbon": [0, 0, 0, 0, 0, 0, 0], "Pt from the precursor alone, if its residues can form solids, and its carbon graphite, with no barrier": [0, 0, 0, 0, 0, 0, 0], "still_changing_in_the_last_cycle": "275 °C", "earlier_cycles_that_did_grow_where_the_last_doesn't,_if_ten_or_more": {"325 °C": 16}, "C left in broken ligands by its first dose": [19, 17, 16, 15, 14, 14, 11], "at_325_°C_where_the_cycles_give_no_growth": {"left_on_each_nm2": {"Si*": 16, "O*": 8.9, "H*": 5.0, "CH2C(O)CHC(CH2)O*": 0.42}, "most_limiting_step": "OH* + H* → H2O*, in the dose and purge of H2. Its barrier on the bare face is 2.12 eV. Made ten times faster both ways, it raises the growth a few cycles later from 0.062 to 0.27, the most of 12 tried that pile up no residue. Over the last 20 of 200 more cycles the mean growth is 0.23 with that haste, and 0.062 without."}}, "optB88-vdW": {"outcomes": {"50 to 425 °C": "no growth of PtSi, with solid SiO2 favoured", "450 to 625 °C": "self-limited growth, with solid SiO2 favoured", "650 °C": "self-limited growth"}, "°C": [100, 150, 200, 250, 300, 350, 400], "Pt in a cycle": [0, 0, 0, 0.0084, 0, 0.013, 0.069], "Si in a cycle": [0, 0, 0, 0.0083, 0, 0.013, 0.069], "Pt from the precursor alone, with no sink for its carbon": [0, 0, 0, 0, 0, 0, 0], "Pt from the precursor alone, if its residues can form solids, and its carbon graphite, with no barrier": [0, 0, 0, 0, 0, 0, 0], "still_changing_in_the_last_cycle": "175, 225 and 275 °C", "C left in broken ligands by its first dose": [19, 17, 16, 14, 13, 10, 5.0], "at_400_°C_where_the_cycles_give_no_growth": {"left_on_each_nm2": {"Si*": 16, "O*": 7.7, "H*": 0.12}, "most_limiting_step": "OH* + H* → H2O*, in the dose and purge of H2. Its barrier on the bare face is 1.97 eV. Made ten times faster both ways, it raises the growth a few cycles later from 0.069 to 0.51, the most of 18 tried that pile up no residue. Over the last 20 of 200 more cycles the mean growth is 0.51 with that haste, and 0.069 without."}}, "RPBE": {"outcomes": {"50 to 650 °C": "no growth of PtSi"}, "°C": [100, 150, 200, 250, 300, 350, 400], "Pt in a cycle": [0, 0, 0, 0, 0, 0, 0], "Si in a cycle": [0, 0, 0, 0, 0, 0, 0], "Pt from the precursor alone, with no sink for its carbon": [0, 0, 0, 0, 0, 0, 0], "Pt from the precursor alone, if its residues can form solids, and its carbon graphite, with no barrier": [0, 0, 0, 0, 0, 0, 0], "C left in broken ligands by its first dose": [0, 0, 0, 0, 0, 0, 0], "at_400_°C_where_the_cycles_give_no_growth": {"left_on_each_nm2": {"Si*": 11, "H*": 0.1}, "most_limiting_step": "Pt(acac)2* → Pt(acac)* + acac*, in the dose and purge of Pt(acac)2. Its barrier on the bare face is 0.82 eV. Made ten times faster both ways, it raises the growth a few cycles later from 3.1e-05 to 0.00031, the most of 19 tried that pile up no residue. Over the last 20 of 200 more cycles the mean growth is 0.0003 with that haste, and 3.1e-05 without."}}, "rev-vdW-DF2, if every adsorbate crowds every other": {"50 to 375 °C": "no growth of PtSi, with solid SiO2 favoured", "400 to 475 °C": "self-limited growth, with solid SiO2 favoured", "500 °C": "self-limited growth", "525 to 650 °C": "no growth of PtSi"}}, "one_simulated_cycle": {"about": "Cycle 11 of rev-vdW-DF2's simulation at 350 °C, on each nm². Only the largest amounts are given.", "doses": [{"dose": "Pt(acac)2", "gases_given_off_less_taken_up": {"H2(g)": 2.0, "Pt(acac)2(g)": -0.45, "CH3C(O)CHCCH2(g)": 0.13, "CH2CCHCCH(g)": 0.034, "H2O(g)": 0.013, "CH2CHCHCCH2(g)": 0.007}, "left_after_its_purge": {"Si*": 15, "O*": 4.9, "CH2C(O)CHC(CH2)O*": 0.75, "H*": 0.37, "OH*": 0.3}, "change_in_solids": {"PtSi(s)": 0.42}}, {"dose": "SiH4", "gases_given_off_less_taken_up": {"H2(g)": 0.95, "SiH4(g)": -0.45, "CH3C(O)CHCCH2(g)": 0.04, "CH2CCHCCH(g)": 0.012, "H2O(g)": 0.0069}, "left_after_its_purge": {"Si*": 16, "O*": 5.0, "CH2C(O)CHC(CH2)O*": 0.64, "OH*": 0.33, "H*": 0.26}, "change_in_solids": {"PtSi(s)": 0.022}}, {"dose": "H2", "gases_given_off_less_taken_up": {"H2(g)": -2.5, "H2O(g)": 0.99, "CH3C(O)CHCCH2(g)": 0.6, "CH2CCHCCH(g)": 0.06, "CH2CHCHCCH2(g)": 0.0083}, "left_after_its_purge": {"Si*": 16, "O*": 2.8, "OH*": 2.2, "H*": 0.81}, "change_in_solids": {}}]}, "simulated_window_up_to_400_°C": {"rev-vdW-DF2": "none", "r²SCAN+rVV10": "none", "optB88-vdW": "none", "RPBE": "none", "agreement": "No functional has one.", "rev-vdW-DF2, if every adsorbate crowds every other": "none", "self-limited growth, without the window's other conditions": {"rev-vdW-DF2": "300 to 400 °C", "r²SCAN+rVV10": "350 to 400 °C", "optB88-vdW": "none", "RPBE": "none"}}}